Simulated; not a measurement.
{"formula": "Ca3Fe2Ge3O12", "space_group": "Ia-3d", "property": "band gap and magnetic moments under pressure", "method": {"name": "r²SCAN+U (U = 2.5 eV on Fe), from cells of slightly less and more volume with the shape and atoms relaxed, at 0 K", "program": "dft", "known_error": "In our tests of r²SCAN on nine mostly stiff crystals without moments, the gap's dE/d ln V was on average 1.0 eV from the measured one and its dE/dP 7 meV per GPa, though a soft crystal's error per GPa can be many times that, and those tests say nothing of a magnet's slopes."}, "notes": ["The remaining notes are on the crystal's structure and ground state.", "In our tests on oxides, the gap in r²SCAN with a U missed measured ones by 0.5 eV on average, and was about as often too wide as too narrow.", "r²SCAN+U can choose the wrong magnetic order, or give one to a crystal that really has none."], "caution": "Some of these results are doubtful; see the notes after them.", "values": {"gap_slope_with_pressure_meV_per_GPa": 7.9, "gap_slope_with_log_volume_eV": -1.11, "least_direct_gap_slope_with_log_volume_eV": -0.99, "log_moment_slope_with_log_volume": 0.0, "hydrostatic_bulk_modulus_GPa": 141}, "structure": {"cell": {"a": 12.339}, "sites": [["Ca", "24c", 0.125, 0, 0.25], ["Fe", "16a", 0, 0, 0], ["Ge", "24d", 0.375, 0, 0.25], ["O", "96h", 0.0341, 0.9485, 0.8477]], "relaxed_in": "r²SCAN+U (U = 2.5 eV on Fe)", "starting_structure": "a measured one from the Crystallography Open Database"}, "ground_state": {"method": "r²SCAN+U", "program": "dft", "energy_above_hull_meV_per_atom": 0, "band_gap_eV": 2.84, "magnetic_order": "antiferromagnetic"}, "notes_on_the_results": {"notes": ["With 2% less and more volume (steps of 0.02 in ln V), and the shape and atoms relaxed, in the same magnetic order, the pressure changes by +2.95 and −2.69 GPa, which is a bulk modulus of 141 GPa.", "The r²SCAN+U gap changes by +20 meV when squeezed and by −24 meV when stretched, so dE/d ln V is −1.11 eV and dE/dP is 7.9 meV per GPa.", "The least direct gap changes by +18 meV when squeezed and by −22 meV when stretched, so its dE/d ln V is −0.99 eV and its dE/dP is 7.1 meV per GPa.", "The integral of the spin density's size, which is 0.50 μB per atom, changes by −0.01% when squeezed and by 0.00% when stretched, so d ln m/d ln V is 0.00.", "A slope of under 1 eV in the volume is within the method's error, so even its sign is unsure."]}, "run_times": {"this_property": ["r²SCAN+U relaxation in a fixed cell, 3 runs (160 atoms, 3×3×3 k-mesh, spin-polarised): from 3.6 min (4 steps) to 4.0 min (6 steps) on 16 vCPUs (AMD EPYC), summing to 11 min.", "r²SCAN+U single point with band energies, 3 runs (160 atoms, 3×3×3 k-mesh, bands at 21 k-points, spin-polarised): 9.0 to 9.3 min each on 16 vCPUs (AMD EPYC), summing to 27 min.", "Together these used 10 vCPU-hours."]}}